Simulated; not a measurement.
{"formula": "Hf5Nb", "space_group": "P-62m", "property": "Bader charges", "method": {"name": "r²SCAN, with Bader's analysis of the density", "program": "our DFT code", "known_error": "In our tests on over 100 crystals, our DFT code's and VASP's mean charges of an element differed by 0.01 e in the median, and by about 0.3 e at most, in perchlorates, where our DFT code's match a calculation with all the electrons."}, "notes": ["Sites are numbered by element in the order of the structure's list, and are given only where an element's atoms differ by 0.05 e or more.", "A Bader charge is not an oxidation state: in a salt it's usually smaller, and in an alloy it also counts how the atoms share the space.", "Our own script averages the atoms' charges, and gives any maximum of the density on a bond between two like atoms of a non-metal or metalloid to those atoms.", "Electrons between the atoms, as in an electride, count as an atom's unless the density has a maximum there.", "The values leave out spin–orbit coupling."], "values": {"mean_charges_e": {"Hf": 0.23, "Nb": -1.14}, "charges_of_unlike_sites_e": {"Hf1": 0.35, "Hf2": 0.15}, "mean_basin_volumes_Å3": {"Hf": 20.8, "Nb": 26.0}, "electrons_outside_the_atoms_per_formula_unit": 0.02}, "structure": {"cell": {"a": 5.468, "c": 5.018}, "sites": [["Hf", "2c", "1/3", "2/3", 0], ["Hf", "3g", 0.3237, 0, 0.5], ["Nb", "1a", 0, 0, 0]], "relaxed_in": "r²SCAN", "starting_structure": "a calculated one from the Open Quantum Materials Database"}, "ground_state": {"method": "r²SCAN", "program": "our DFT code", "energy_above_hull_meV_per_atom": 86, "magnetic_order": "none"}, "notes_on_the_results": {"notes": ["The density has maxima away from the nuclei, whose 0.02 electrons per formula unit belong to no atom."]}, "run_times": {"this_property": ["Our DFT code, r²SCAN single point with Bader charges (6 atoms, 810 k-points): 62 s on 4 vCPUs (Intel Xeon)."]}}